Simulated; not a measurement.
{"film": "CuAl", "face": "η₂-CuAl(001)", "precursor": "[CuI]3", "co_reactants": ["AlCl3", "H2"], "about": "A calculated cycle of thermal atomic layer deposition (ALD), in growth on one face of the film itself, so it says nothing of nucleation on another material. Its values are calculated, and use a measurement only where they say so. The precursor and the process may never have been tried, and volatility wasn't calculated. * marks an adsorbed species, (g) a gas and (s) a solid. Formulas show which atoms are joined, and no multiple bonds.", "caveat": "In rev-vdW-DF2's tests of this slab with Cl, CO and an adatom, a finer k-mesh than the energies' moved an energy of adsorption by up to 0.02 eV (1.6%), a wider cell (where the site was the same) by 0.01 eV (1.1%), and more held layers by 0.05 eV (3.6%), where the percentages are of those energies' mean size. The film is taken to be this form of the crystal, though it may grow in another, or be amorphous.", "series": ["Thermal ALD on η₂-CuAl(001) with AlCl3 and then H2, in which the metal's precursor changes", "Thermal ALD on η₂-CuAl(001) from [CuI]3, in which the co-reactant changes", "Thermal ALD from [CuI]3 and AlCl3 and then H2, in which the film or its face changes"], "conditions": "[CuI]3 at 10 Pa for 2 s, then AlCl3 at 100 Pa for 10 s, then H2 at 100 Pa for 10 s, each followed by 5 s in vacuum. Single CuI units are in equilibrium with larger molecules, which are taken to land as such units with no barrier. Single AlCl3 units are in equilibrium with larger molecules, which are taken to land as such units with no barrier.", "method": {"slab": "The slab was cut from the crystal at rev-vdW-DF2's lattice (a = 12.064, b = 4.085, c = 6.914 Å), and is 11.3 Å thick, with its lowest 70% of atoms held and Al and Cu outermost. That cell is monoclinic, with β = 124.9°. In rev-vdW-DF2 it had the lowest surface energy of 43 endings of 6 low-index faces that aren't polar, each in its smallest cell, at chemical potentials midway between those of the film's equilibria with its two neighbouring solids.", "dft": "Plane-wave PAW DFT in our DFT code. Each adsorbed fragment and each step was calculated alone on a slab about 11 to 14 Å wide. Learned potentials proposed poses and paths, and rev-vdW-DF2 gave the structures and the adsorbates' harmonic vibrations. r²SCAN+rVV10, optB88-vdW and RPBE are single points on those. optB88-vdW is close kin to rev-vdW-DF2, so their agreement shows little. RPBE has no dispersion, and can leave a molecule unbound on those structures, which acts as a false barrier to its landing, so its kinetics means little for bulky precursors.", "network": "The steps were listed by rule: the loss of each ligand, the scissions of small fragments, chosen transfers of H and of ligands, and the ways to volatile products. A step outside that list may be faster. A metal complex or silane that any of our cycles doses is taken only in the pose in which it lands, even where a step makes it on the face. Some have a form that is lower by 0.2 to about 2 eV, so such a step can be far too slow. The co-reactant by itself runs on all this cycle's steps, which depend on the precursor's ligands, so its own deposit, and whether growth counts as self-limited, can differ greatly between cycles on one face.", "rates": "Harmonic transition-state theory, on the adsorbates' own modes less a saddle's lowest, with those under 50 cm⁻¹ raised to that, and ideal gases with their full entropy. There's no tunnelling, and equivalent paths count once. Diffusion and a molecule's landing in its adsorbed state are assumed to have no barrier. An atom joins or leaves a solid, with no barrier, as a bare adatom. On a flat face a lone one usually lies well above the solid, so the last ligand may leave more easily at a real step or island. A metal atom can also do so with one of the face's O, as at a kink, and in a further run with one halogen. Either can give etching, which may or may not be real. Where DFT's layers of a compound film's own elements, or of Al or Zn, gather into islands, atoms also pass straight between those and the solids, which can speed etching as well as growth, though a step's values are a lone adatom's. Other atoms first have to leave theirs.", "simulation": "Our own mean-field rate equations, with 15 sites a nm² and nothing fitted to measurements, ran from the clean face for up to 100 cycles. Residues can go on building up for thousands, so even a growth that isn't marked as still changing may later fall, or stop. By-products never return, one with a metal, Si or B but no C or H leaves no faster than its vapour pressure in that functional allows (where it isn't also a reactant, and the calculated solids and 100 Pa of O2 can make it up; RPBE's is often many powers of ten above the others', and can give false etching), and the face keeps its structure. In a cycle, residues stay on top and block the face, and a solid that their chemical potentials favour is only noted. The precursor was also run by itself, on the steps that all its cycles on this face share, and once more with its metal's carbides, nitrides, oxides and phosphides free to grow and one atomic layer of the film within reach. Any carbon of its own can also become graphite, with no barrier, in a third such run, and in no other. In those three its own O, and its N except on a nitride, are crowded as its other fragments are. No other solid has a surface of its own, so the model can miss the growth of an oxide that ends a real window. The cycles ended sooner only where they repeated exactly, or were very slow to integrate. Any others are marked as still changing if their deposit varied by over 5% plus 0.005 atoms a nm² in the last 30, unless they swing. A swing's mean can depend on the time steps. The metal and each calculated compound of the film's two elements can grow, with no barrier to nucleation or to mixing, though a bare metal atom reaches a compound only through its pure solid, and one atomic layer of the earlier film can react in each cycle, or in the whole of a reactant's run by itself. Many windows rest on that depth. Bare foreign adatoms that are under 1e-20 a site name no solid, unless the face also holds islands of them, or bare carbon chains.", "crowding": "A fragment's binding weakens as in DFT's layers of it, or of one with the same two or more atoms other than H, and steeply beyond the densest, which a small cell can make too sharp for a large ligand. Any other, and NH3, is raised by the layer's spreading pressure times its van der Waals footprint, and if it's volatile by at most its binding. Any attraction in DFT's layers is left out, unless single atoms gather into islands. A gas with a calculated vapour pressure counts as volatile above 1e-4 Pa, a sharp switch that can itself start or stop the growth. Only this cycle's own layers lend their curves, so another cycle on this face may crowd the same fragment differently. A molecule that may lie on top of the layer takes almost no room, so one that evaporates slowly can pile up past a layer. A metal complex's saddle is raised as its reactants are, and any other by the mean of its two sides. There are no hydrogen bonds between unlike species, so NH3 and H2O are hindered too much. In 5678 of our rev-vdW-DF2 calculations of a fragment or a saddle in a layer of another, made after this rule was chosen, the mean rise was 0.52 eV, and 0.80 eV by this rule, whose mean error was 0.50 eV (77% of the rises' mean size). 40% of those layers were of O, CO, Cl or F, and 75% on pure metals. A full layer can jam, since a step's products need their whole size in it, which can give a false lack of growth. Growth can be very sensitive to those sizes: making one residue 7% smaller cut one cycle's a hundredfold, and giving fragments that differ only in H their own sizes, in place of one, moved some onsets by over 200 K, in several functionals alike. The model also assumes that H crowds only H, that bare metal atoms crowd only each other, that a co-reactant's own O, N, halogen, Si, B, Al or Zn species crowd only each other (but for O beside a halide or oxide precursor), and that all the rest crowd each other. In DFT's layers those groups do crowd each other. The assumption stands in for a real layer's defects and for reactions on top of it, so the groups' amounts can add up to more than a real face holds. One further run has a single group."}, "checks_against_measurements": ["This model missed our pass mark against published processes (70% of each outcome right, and temperatures within 50 K, better than guessing their median and 75% in order). So did an earlier version, whose cases guided its changes. It ran at its own doses, on flat faces, and is fitted to no case, but wasn't built blind to any. Growth counted, self-limited or not, at any temperature that the paper tried, unless one foreign solid stayed favoured. The figures are rev-vdW-DF2's. Its new cases are too few for a pass. Of 6 processes that grew the metal, it grew it in 3, but all of those are just old cases with one more dose. In 6 that grew an oxide or a nitride, it grew no metal, but nothing else either. For 7 precursors, its temperatures of decomposition were a mean 219 K from the published ones (42% of the absolute temperature; +162 K with its sign), or 120 K (23%; +40 K) if their carbon can become graphite, against 85 K for guessing their median. Many of the published ones are only upper bounds, and one is disputed. On the old cases, which are no test of the changes, it grew the metal in 19 of the 24 that did (RPBE in 4, and rev-vdW-DF2 in 2 if every adsorbate crowds every other), and wrongly in 3 of the 11 that didn't. It was off by 78 K (16%; +58 K) in 18 lowest reported temperatures of growth, against 47 K for guessing, and by 267 K (50%; +255 K) in 8 of decomposition, or 126 K (24%; +37 K) with graphite, against 86 K. Temperatures outside 50 to 650 °C count as those ends, and without graphite 9 of the 15 precursors didn't decompose below 650 °C. Most of the processes that grew the metal burn the ligands of Ru, Rh or Ir, and none confirms the model's growth from a chloride, or of a silicide or an aluminide.", "The model also missed our pass mark on published processes for Co, Cu, Ni, Pt, W and four nitrides, with no silicide or aluminide among them. They were listed beforehand, but the model was then changed after runs on closely related cycles, and a few weren't calculated. In rev-vdW-DF2 it grew the metal in 13 of 15 that did (7 if every adsorbate crowds every other, and 4 in RPBE), though two of those were only a Cu precursor's own decomposition. The count stayed at 13 until more of nitrogen's steps were added, which made it 14, but that came after these results had been seen, so the gain is no test. It grew the metal in just 2 of 12 more that had been set aside as poorer tests. It grew a conducting nitride in 2 of 10 that did, and only from 450 °C. Of 28 that gave an oxide, another nitride or nothing, it wrongly grew the conductor in 11 (4 with that crowding), and nothing in 14. With O₂ or O₃ as the only co-reactant, all 12 processes of Co, Cu, Ni and W really gave oxides, but it gave the metal in 7. It was off by a mean 122 K (23% of the absolute temperature; +89 K with its sign) in 11 lowest reported temperatures of growth, most of all on the nitrides, against 79 K for guessing their median. In 11 temperatures of decomposition, many only bounds and none on Cu or Ni, it was off by 264 K (51%; +264 K), or 135 K (26%; +84 K) with graphite, against 66 K. Those figures count as 650 °C the 2 that didn't grow below that, and the 7 that didn't decompose (1 with graphite).", "Against the tabulated enthalpies of 26 whole reactions of 12 precursors (halides, carbonyls and RuO₄), for each molecule of precursor, the mean absolute error was 1.57 eV (47% of the mean size) in rev-vdW-DF2, 1.59 (47%) in r²SCAN+rVV10, 1.94 (57%) in optB88-vdW and 1.76 (52%) in RPBE. Every one was too far uphill in every method, so the methods' spread doesn't show this error. VASP repeated three of them in all but RPBE, and was a further 0.05 to 0.36 eV uphill (2% to 13% of the error). In rev-vdW-DF2, 93 differences between them of over 0.3 eV (5.1 on average) were 15% off, and 95% had the right sign. So rev-vdW-DF2 missed our pass mark (0.5 eV and 15%). For 3 that burn two precursors' ligands, the mean absolute error was 5.53 eV (8.9% of the mean size) in rev-vdW-DF2, 4.46 (7.1%) in r²SCAN+rVV10, 5.67 (9.1%) in optB88-vdW and 4.88 (7.8%) in RPBE. So rev-vdW-DF2 missed our pass mark (the same).", "Against 15 barriers of small molecules on Ru, Rh, Ir and NiAl, derived from measurements (three are those of functionals that match molecular beams, one of them RPBE), the mean absolute error was 0.41 eV (46% of the mean size) in rev-vdW-DF2, 0.50 (55%) in r²SCAN+rVV10, 0.35 (39%) in optB88-vdW and 0.16 (18%) in RPBE. On average rev-vdW-DF2 put the 7 from the gas 0.56 eV (77%) too low, the 5 splittings on the surface 0.29 eV (31%) too low and the 3 recombinations 0.28 eV (22%) too high. In rev-vdW-DF2, 29 differences between them of over 0.2 eV (0.87 on average) were 58% off, and 86% had the right sign. So rev-vdW-DF2 missed our pass mark (0.2 eV and 25%, with differences under 50% off and 85% right in sign). RPBE met it. Trends between faces are barely tested. No measured case had a halogen, a precursor or a large ligand, or was on Mo or a silicide.", "Against 9 binding energies of H, O and small molecules on Ru, Rh and Ir, derived from measurements, the mean absolute error was 0.33 eV (29% of the mean size) in rev-vdW-DF2, 0.49 (43%) in r²SCAN+rVV10, 0.33 (29%) in optB88-vdW and 0.29 (25%) in RPBE. In rev-vdW-DF2, all of them were too strong. RPBE's error is mostly that of NH₃ and two alkanes, which it binds too weakly or not at all. In rev-vdW-DF2, 7 differences between them of over 0.2 eV (0.61 on average) were 25% off, and 100% had the right sign. So rev-vdW-DF2 missed our pass mark (0.2 eV and 25%, with differences under 50% off and 85% right in sign). Trends between faces are barely tested. No measured case had a halogen, a precursor or a large ligand, or was on Mo or a compound."], "this_network": {"fragments": 31, "steps": {"with a saddle": 39, "with no saddle on their lowest proposed path": 1, "with an estimated top": 1, "dropped, since a fragment of theirs falls apart by itself": 2}, "layers": 6}, "how_steps_are_given": "Each functional's list is the reaction energy and the barrier (electronic, in eV), and log10 of the rate constant per second at 200, 300 and 400 °C. All are for the bare face, and count from reactants that lie apart, so crowding changes them. A rate is the constant times each reactant's coverage, and a landing's is for one site at its dose's pressure. The bonds and the prefactor are rev-vdW-DF2's, and the prefactor goes with the electronic barrier at 300 °C. The lists of fastest steps rank only scissions, chosen transfers and desorption, and not additions or most other reverse steps, which may be faster.", "cycle": {"simulation": "rev-vdW-DF2's at 75 °C", "outcome": "unlimited growth, off the film's composition, with solid CuI favoured", "its last cycle's balance for each Cu atom, to two figures, without traces but with side reactions, which an endless supply of gas can make huge": "0.33 [CuI]3(g) → Cu(s) + 0.5 I2(g)", "doubt": "For its gases to leave at 75 °C, the model's crowding has to weaken their binding: I2's by at least 2.7 eV. On a real face they may stay, or react in another way.", "route": "One closed route along that cycle's net flows, for one unit of Cu. Others run beside it, so its net reaction needn't be the balance. On balance this route takes up no AlCl3 and H2.", "net": {"reaction": "1/3 [CuI]3(g) → Cu(s) + 1/2 I2(g)", "electronic energy, and free energy at 200, 300 and 400 °C with each gas at 1 bar, in eV": {"rev-vdW-DF2": [0.11, 0.09, 0.09, 0.09], "r²SCAN+rVV10": [0.06, 0.04, 0.04, 0.04], "optB88-vdW": [0.14, 0.12, 0.12, 0.12], "RPBE": [0.4, 0.38, 0.37, 0.37]}, "agreement": "The functionals agree on the sign at 300 °C, where they differ by up to 0.33 eV, or 213% of its mean size.", "by_other_methods": {"about": "Enthalpy at 298 K, partly from measurement. The gases and the solid's free atoms are in each method, in Gaussians, with rev-vdW-DF2's vibrations. The atoms condense by their elements' measured enthalpies of sublimation (CRC Handbook, 2000), and a compound forms from its elements in rev-vdW-DF2. It has no spin–orbit coupling, whose lowering of a heavy atom would put deposition further downhill. No rate or simulation uses it. Against the tabulated enthalpies of 12 reductions of gaseous halides and oxides by H₂, the mean absolute error was 0.46 eV (20% of the mean size) in ωB97M-V, 0.55 (23%) in ωB97M(2) and 0.35 (15%) in CCSD(T). So ωB97M-V missed our pass mark (0.5 eV and 15%). On the 26 reactions by which the slabs' methods were checked, the mean absolute error was 0.72 eV (21% of the mean size) in ωB97M-V, 0.85 (25%) in ωB97M(2) and 0.32 (9.4%) in CCSD(T). On the 3 that burn ligands, the mean absolute error was 1.68 eV (2.7% of the mean size) in ωB97M-V, 1.68 (2.7%) in ωB97M(2) and 0.32 (2.1%) in CCSD(T) (on the 1 that gave a value). No scored case had Rh or Ir.", "enthalpy_at_25_°C_eV": {"CCSD(T)": 0.59, "ωB97M-V": 0.39, "ωB97M(2)": 0.63}}}, "doses": [{"dose": "[CuI]3", "sum": "1/3 [CuI]3(g) → Cu(s) + 1/2 I2(g)", "steps": [{"step": "[CuI]3(g) → 3 CuI*", "times": "1/3", "rev-vdW-DF2": [-4.62, 0.0, 3.5, 3.5, 3.5], "r²SCAN+rVV10": [-4.85, 0.0, 3.5, 3.5, 3.4], "optB88-vdW": [-4.72, 0.0, 3.5, 3.5, 3.4], "RPBE": [-3.12, 0.0, 3.5, 3.5, 3.5]}, {"step": "CuI* → Cu* + I*", "rev-vdW-DF2": [0.29, 0.41, 7.8, 8.6, 9.1], "r²SCAN+rVV10": [0.51, 5.7, 6.8, 7.6], "optB88-vdW": [0.23, 0.36, 8.4, 9.1, 9.5], "RPBE": [0.33, 0.45, 7.4, 8.3, 8.8], "bonds_at_the_saddle": "Cu–I 4.05 Å", "log10_prefactor": 12.2}, {"step": "2 I* → I2(g)", "times": "1/2", "note": "No minimum was found for I2*, whose pieces stand for it.", "rev-vdW-DF2": [3.84, 3.84, -25.0, -18.0, -13.1], "r²SCAN+rVV10": [4.01, 4.01, -26.8, -19.5, -14.4], "optB88-vdW": [3.96, 3.96, -26.3, -19.1, -14.1], "RPBE": [3.15, 3.15, -17.7, -12.0, -8.0], "log10_prefactor": 15.8}, {"step": "Cu* → Cu(s)", "reaction_energy_eV": {"rev-vdW-DF2": -0.56, "r²SCAN+rVV10": -0.84, "optB88-vdW": -0.5, "RPBE": -0.47}}]}]}, "competing_reactions": {"fastest_steps_of_each_reactant_and_ligand": {"CuI*": [{"step": "AlCl2* + CuI* → AlCl2I* + Cu*", "note": "Its top is the highest of several saddles.", "rev-vdW-DF2": [0.3, 0.41, 8.0, 8.7, 9.3], "r²SCAN+rVV10": [0.44, 0.5, 7.1, 8.0, 8.6], "optB88-vdW": [0.23, 0.37, 8.5, 9.1, 9.6], "RPBE": [0.2, 0.33, 8.8, 9.4, 9.9], "bonds_at_the_saddle": "Cu–I 3.75 Å, Al–I 2.69 Å", "log10_prefactor": 12.4}, {"step": "CuI* → Cu* + I*", "values": "as above"}, {"step": "CuI* + Al* → AlI* + Cu*", "rev-vdW-DF2": [0.44, 6.0, 7.1, 7.9], "r²SCAN+rVV10": [0.59, 0.8, 4.0, 5.5, 6.5], "optB88-vdW": [0.41, 6.0, 7.1, 7.9], "RPBE": [0.47, 0.69, 5.1, 6.4, 7.3], "bonds_at_the_saddle": "Cu–I 3.56 Å, I–Al 3.33 Å", "log10_prefactor": 12.5}, {"step": "CuI* → CuI(g)", "rev-vdW-DF2": [3.3, 3.3, -18.4, -12.4, -8.3], "r²SCAN+rVV10": [3.64, 3.64, -22.0, -15.4, -10.8], "optB88-vdW": [3.33, 3.33, -18.7, -12.7, -8.5], "RPBE": [2.58, 2.58, -10.8, -6.1, -2.9], "log10_prefactor": 16.6}], "AlCl3*": [{"step": "AlCl3* → AlCl2* + Cl*", "rev-vdW-DF2": [0.15, 0.56, 7.0, 8.0, 8.7], "r²SCAN+rVV10": [0.25, 0.76, 4.9, 6.3, 7.2], "optB88-vdW": [0.13, 0.55, 7.1, 8.1, 8.8], "RPBE": [0.26, 0.75, 5.0, 6.4, 7.3], "bonds_at_the_saddle": "Al–Cl 2.87 Å", "log10_prefactor": 12.9}, {"step": "AlCl3* + CuI* → AlCl3I* + Cu*", "rev-vdW-DF2": [0.64, 1.55, -4.1, -1.2, 0.8], "r²SCAN+rVV10": [0.9, 1.75, -6.2, -3.0, -0.7], "optB88-vdW": [0.59, 1.5, -3.6, -0.8, 1.2], "RPBE": [0.91, 1.69, -5.6, -2.4, -0.2], "bonds_at_the_saddle": "Cu–I 4.53 Å, Al–I 3.37 Å", "log10_prefactor": 12.5}, {"step": "AlCl3* → AlCl3(g)", "rev-vdW-DF2": [2.21, 2.21, -6.3, -2.4, 0.3], "r²SCAN+rVV10": [2.38, 2.38, -8.1, -3.8, -0.9], "optB88-vdW": [2.28, 2.28, -7.0, -3.0, -0.2], "RPBE": [1.41, 1.41, 2.2, 4.6, 6.3], "log10_prefactor": 17.1}], "H2*": [{"step": "H2* → H2(g)", "rev-vdW-DF2": [0.05, 0.05, 12.0, 12.0, 11.9], "r²SCAN+rVV10": [0.05, 0.05, 12.1, 12.0, 11.9], "optB88-vdW": [0.06, 0.06, 11.9, 11.9, 11.8], "RPBE": [-0.01, 0.0, 12.7, 12.5, 12.4], "log10_prefactor": 12.4}, {"step": "H2* → 2 H*", "rev-vdW-DF2": [-0.36, 0.49, 6.2, 6.9, 7.3], "r²SCAN+rVV10": [-0.34, 0.64, 4.6, 5.6, 6.2], "optB88-vdW": [-0.46, 0.47, 6.5, 7.1, 7.5], "RPBE": [-0.26, 0.63, 4.7, 5.7, 6.3], "bonds_at_the_saddle": "H–H 0.97 Å", "log10_prefactor": 11.2}, {"step": "H2* + I* → HI* + H*", "rev-vdW-DF2": [1.37, 1.4, -3.8, -1.3, 0.4], "r²SCAN+rVV10": [1.43, 1.46, -4.4, -1.8, 0.0], "optB88-vdW": [1.38, 1.4, -3.8, -1.3, 0.5], "RPBE": [1.43, 1.47, -4.5, -1.9, 0.0], "bonds_at_the_saddle": "H–H 2.99 Å, H–I 1.64 Å", "log10_prefactor": 11.0}]}, "the_precursor_alone": {"about": "One dose and purge of the precursor on the clean face at 400 °C, in rev-vdW-DF2's simulation.", "gases_given_off_less_taken_up_per_nm2": {"I2(g)": 66000, "[CuI]3(g)": -44000, "[CuI]4(g)": -28, "I(g)": 12, "AlI3(g)": 7.2, "[CuI]2(g)": -0.34, "CuI(g)": -0.19}, "left_on_each_nm2": {"Cu*": 8.2, "I*": 5.5, "AlI3*": 0.26, "CuI*": 0.11}, "doubt": "For its gases to leave at 400 °C, the model's crowding has to weaken their binding: I2's by at least 1.6 eV and I's by at least 1.0 eV. On a real face they may stay, or react in another way.", "one_of_its_routes": "[CuI]3(g) → 3 Cu(s) + 3/2 I2(g)", "steps": [{"step": "[CuI]3(g) → 3 CuI*", "values": "as above"}, {"step": "CuI* → Cu* + I*", "times": "3", "values": "as above"}, {"step": "2 I* → I2(g)", "times": "3/2", "values": "as above"}, {"step": "Cu* → Cu(s)", "times": "3", "values": "as above"}]}, "by_thermodynamics": {"about": "Each reactant's most favourable overall reaction by itself or with the film, whatever its rate, among the calculated solids and this network's gases, by rev-vdW-DF2's free energy at 300 °C.", "[CuI]3": {"reaction": "21/5 CuAl(s) + [CuI]3(g) → 4/5 Cu9Al4(s) + AlI3(s)", "electronic energy, and free energy at 200, 300 and 400 °C with each gas at 1 bar, in eV": {"rev-vdW-DF2": [-3.82, -2.83, -2.64, -2.46], "r²SCAN+rVV10": [-4.36, -3.38, -3.19, -3.01], "optB88-vdW": [-3.97, -2.98, -2.79, -2.61], "RPBE": [-1.96, -0.97, -0.78, -0.6]}, "agreement": "The functionals agree on the sign at 300 °C, where they differ by up to 2.41 eV, or 103% of its mean size."}, "AlCl3": {"reaction": "AlCl3(g) → 1/2 [AlCl3]2(g)", "electronic energy, and free energy at 200, 300 and 400 °C with each gas at 1 bar, in eV": {"rev-vdW-DF2": [-0.63, -0.22, -0.14, -0.06], "r²SCAN+rVV10": [-0.72, -0.3, -0.23, -0.15], "optB88-vdW": [-0.65, -0.24, -0.16, -0.08], "RPBE": [-0.46, -0.05, 0.03, 0.11]}, "agreement": "The functionals disagree on the sign at 300 °C, where they differ by up to 0.26 eV, or 186% of its mean size."}, "H2": "none"}, "decomposition_in_the_gas": {"method": "Single points in Gaussian bases in our DFT code, on PBE0-D3(BJ) structures, for the single steps that a search with the learned potential OrbMol-v2 found likeliest. Saddles have transition-state theory's rates, and bonds that break without one a ceiling, from rejoining at every collision. The rates are for 10 Pa of the vapour in 100 Pa of N2, and are forward ones alone, so less is lost where the products rejoin. Surfaces, chains and routes of several steps aren't counted, and can be far faster. Against 5 measured rates of silanes' and aluminium alkyls' eliminations at high pressure, the rates were off by a mean factor of 18.1 in ωB97M-V, 19.8 in PBE0-D3(BJ) and 86.0 in r²SCAN-D4. As free-energy barriers, in ωB97M-V, 8 differences between them of over 0.2 eV (0.68 on average) were 29% off, and 100% had the right sign. So ωB97M-V missed our pass mark (tenfold, with differences under 50% off and 85% right in sign). No transition metal's rate was checked, nor the slowing at low pressure. These rates aren't in the simulation.", "[CuI]3": {"fastest_at_400_°C": "CuI → Cu + I", "doubts": ["These are the rates of the route through single CuI alone, and neither the vapour's rate nor a ceiling on it: at 300 °C it's mostly oligomers, which may decompose far faster by themselves."], "log10 of the calculated channels' forward rate per second at 200, 300 and 400 °C": {"ωB97M-V": [-33.1, -24.8, -18.9], "PBE0-D3(BJ)": [-33.4, -25.0, -19.1], "r²SCAN-D4": [-36.4, -27.5, -21.3], "ωB97M(2)": [-36.5, -27.6, -21.3]}, "notes_on_the_results": {"doubts": ["The splitting of Cu2I2 or Cu3I3 or Cu4I4 isn't counted as decomposition. In ωB97M-V, under 0.1% of the formula units in 10 Pa are single CuI at 100 °C, and under 0.1% at 400 °C. The total lacks their reactions with each other, and the oligomers' own channels."]}}, "AlCl3": {"fastest_at_400_°C": "AlCl3 → AlCl2 + Cl", "log10 of a ceiling on the calculated channels' forward rate per second at 200, 300 and 400 °C": {"ωB97M-V": [-40.4, -30.4, -24.0], "PBE0-D3(BJ)": [-38.6, -28.8, -22.6], "r²SCAN-D4": [-38.8, -29.1, -22.9], "ωB97M(2)": [-39.3, -29.6, -23.4], "CCSD(T)": [-39.3, -29.6, -23.4]}, "notes_on_the_results": {"doubts": ["The splitting of Al2Cl6 isn't counted as decomposition. In ωB97M-V, 0.134% of the formula units in 10 Pa are single AlCl3 at 100 °C, and 99.8% at 400 °C. The total lacks their reactions with each other, and the oligomers' own channels."]}}, "H2": {"fastest_at_400_°C": "H2 → 2 H", "log10 of a ceiling on the calculated channels' forward rate per second at 200, 300 and 400 °C": {"ωB97M-V": [-39.8, -31.6, -25.8], "PBE0-D3(BJ)": [-38.0, -30.1, -24.5], "r²SCAN-D4": [-39.4, -31.3, -25.6], "ωB97M(2)": [-39.8, -31.6, -25.8], "CCSD(T)": [-40.2, -31.9, -26.1]}}}}, "simulated_growth": {"about": "Simulated every 25 °C. Growth is the metal's atoms a nm² in the last cycle, and counts from 0.15. It's unlimited, as in chemical vapour deposition, if it's over 30 or if a dose of the precursor by itself still deposits over a quarter as much after 200 to 1,900 s of it, on the shared steps, which lack any traps or routes that this cycle's add. That deposit may then still be changing, by tenfold or more. What one reactant deposits otherwise is named at about that share, and etching is a net loss of the metal. Such rates assume an endless supply of gas. Self-limited growth needn't be saturated, since the cycle may clear the residues that stop a reactant by itself. A window is where growth is self-limited, the metal's share of the deposit is within 9 at.% of the film's, the precursor doesn't go on depositing with its residues, and no foreign solid is named. One is named only if it's favoured at the end of every dose (in unlimited growth, of the precursor's), among the elements and the incomplete set of compounds, nearly all binary, that were calculated. The face also has to hold over one atom a nm² of each of its foreign elements, even if only in whole ligands, so a solid may be favoured within a window too. Of several, the one that gains most for each of its atoms is named, though another may be more stable. All four functionals put every checked deposition from a halide, a carbonyl or RuO4 too far uphill, by about half of its enthalpy's mean size, so a lack of growth, or etching, may be false even where they agree.", "doubt": "For this halide the functionals may err downhill. rev-vdW-DF2's enthalpy of 1/4 [CuI]4(g) → Cu(s) + 1/2 I2(g) at 25 °C is 0.16 eV, 62% under ωB97M-V's 0.42 (which uses the metal's measured sublimation), and optB88-vdW's is near it. So their growth, above all by the precursor alone, may be false or begin too cold. Any metal from the precursor by itself grows at this compound face's rates, though it would soon cover the face, so such growth may be false. In rev-vdW-DF2 CuI's dose is over 10,000 times its vapour pressure at 50 to 175 °C, so it would probably just condense there. The model doesn't let it, so any growth there may be false. Near or below the simulated amounts of Cl*, DFT's layers rebuild the face or react, so their saturation is unsure, and a real face may go on reacting.", "rev-vdW-DF2": {"outcomes": {"50 °C": "no growth of CuAl", "75 °C": "unlimited growth, off the film's composition, with solid CuI favoured", "100 to 650 °C": "unlimited growth, off the film's composition"}, "°C": [100, 150, 200, 250, 300, 350, 400], "Cu in a cycle": [1.3, 28, 330, 2400, 12000, 44000, 130000], "Al in a cycle": [0, 0, 0, 0, 0, 0, 0], "Cu from the precursor alone": [1.3, 28, 330, 2400, 12000, 44000, 130000], "at_50_°C_where_the_cycles_give_no_growth": {"left_on_each_nm2": {"Cl*": 8.7, "Cu*": 8.1, "I*": 7.3, "H*": 0.19}, "most_limiting_step": "2 I* → I2(g), in the dose and purge of [CuI]3. Its barrier on the bare face is 3.84 eV. Made ten times faster both ways, it raises the growth a few cycles later from 0.031 to 0.12, the most of 5 tried that pile up no residue. Over the last 20 of 200 more cycles the mean growth is 0.12 with that haste, and 0.031 without."}}, "r²SCAN+rVV10": {"outcomes": {"50 °C": "no growth of CuAl, with solid CuI favoured", "75 to 100 °C": "no growth of CuAl", "125 to 200 °C": "unlimited growth, off the film's composition, with solid CuI favoured", "225 to 650 °C": "unlimited growth, off the film's composition"}, "°C": [100, 150, 200, 250, 300, 350, 400], "Cu in a cycle": [0.13, 2.9, 44, 410, 2500, 11000, 42000], "Al in a cycle": [-0.0079, 0, 0, 0, 0, 0, 0], "Cu from the precursor alone": [0.1, 2.9, 44, 410, 2500, 11000, 42000], "at_100_°C_where_the_cycles_give_no_growth": {"left_on_each_nm2": {"Cl*": 8.6, "I*": 7.3, "Cu*": 1.4, "H*": 0.11}, "most_limiting_step": "2 I* → I2(g), in the dose and purge of [CuI]3. Its barrier on the bare face is 4.01 eV. Made ten times faster both ways, it raises the growth a few cycles later from 0.13 to 0.5, the most of 5 tried that pile up no residue. Over the last 20 of 200 more cycles the mean growth is 0.48 with that haste, and 0.1 without."}}, "optB88-vdW": {"outcomes": {"50 °C": "no growth of CuAl, with solid CuI favoured", "75 °C": "no growth of CuAl", "100 to 200 °C": "unlimited growth, off the film's composition, with solid CuI favoured", "225 to 650 °C": "unlimited growth, off the film's composition"}, "°C": [100, 150, 200, 250, 300, 350, 400], "Cu in a cycle": [0.46, 11, 150, 1100, 6000, 23000, 67000], "Al in a cycle": [0, 0, 0, 0, 0, 0, 0], "Cu from the precursor alone": [0.46, 11, 140, 1100, 6000, 23000, 67000], "at_75_°C_where_the_cycles_give_no_growth": {"left_on_each_nm2": {"Cl*": 8.3, "Cu*": 8.1, "I*": 7.3, "H*": 0.3}, "most_limiting_step": "2 I* → I2(g), in the dose and purge of [CuI]3. Its barrier on the bare face is 3.96 eV. Made ten times faster both ways, it raises the growth a few cycles later from 0.076 to 0.34, the most of 2 tried that pile up no residue. Over the last 20 of 200 more cycles the mean growth is 0.34 with that haste, and 0.076 without."}}, "RPBE": {"outcomes": {"50 to 200 °C": "no growth of CuAl", "225 to 650 °C": "unlimited growth, off the film's composition"}, "°C": [100, 150, 200, 250, 300, 350, 400], "Cu in a cycle": [0, 0.01, 0.079, 0.48, 1.9, 6.0, 18], "Al in a cycle": [0, 0, 0, 0, 0, 0, 0], "Cu from the precursor alone": [0, 0.0066, 0.061, 0.38, 1.6, 5.8, 17], "earlier_cycles_that_did_grow_where_the_last_doesn't,_if_ten_or_more": {"75 °C": 32, "100 °C": 10}, "at_200_°C_where_the_cycles_give_no_growth": {"left_on_each_nm2": {"Cu*": 8.2, "Cl*": 5.9, "CuI*": 2.3, "I*": 1.6}, "most_limiting_step": "2 I* → I2(g), in the dose and purge of [CuI]3. Its barrier on the bare face is 3.15 eV. Made ten times faster both ways, it raises the growth a few cycles later from 0.079 to 0.63, the most of 7 tried that pile up no residue. Over the last 20 of 200 more cycles the mean growth is 0.63 with that haste, and 0.079 without."}}, "rev-vdW-DF2, if every adsorbate crowds every other": {"50 to 225 °C": "no growth of CuAl", "250 to 650 °C": "unlimited growth, off the film's composition"}, "rev-vdW-DF2, if a metal atom can join or leave the film with one halogen, as at a kink": {"50 °C": "no growth of CuAl", "75 °C": "unlimited growth, off the film's composition, with solid CuI favoured", "100 to 650 °C": "unlimited growth, off the film's composition"}}, "one_simulated_cycle": {"about": "Cycle 100 of rev-vdW-DF2's simulation at 75 °C, on each nm². Only the largest amounts are given.", "doses": [{"dose": "[CuI]3", "gases_given_off_less_taken_up": {"I2(g)": 0.1, "[CuI]3(g)": -0.07, "H2(g)": 0.0096}, "left_after_its_purge": {"Cl*": 8.6, "Cu*": 8.1, "I*": 7.3}, "change_in_solids": {"Cu(s)": 0.21}}, {"dose": "AlCl3", "gases_given_off_less_taken_up": {}, "left_after_its_purge": {"Cl*": 8.7, "Cu*": 8.1, "I*": 7.3}, "change_in_solids": {}}, {"dose": "H2", "gases_given_off_less_taken_up": {"H2(g)": -0.013}, "left_after_its_purge": {"Cl*": 8.7, "Cu*": 8.1, "I*": 7.3}, "change_in_solids": {}}]}, "simulated_window_up_to_400_°C": {"rev-vdW-DF2": "none", "r²SCAN+rVV10": "none", "optB88-vdW": "none", "RPBE": "none", "agreement": "No functional has one.", "rev-vdW-DF2, if every adsorbate crowds every other": "none", "rev-vdW-DF2, if a metal atom can join or leave the film with one halogen, as at a kink": "none"}}